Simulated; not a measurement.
{"formula": "Y6InSi2Te3", "space_group": "C2/m", "property": "electric field gradients and quadrupole couplings", "method": {"name": "r²SCAN+rVV10", "program": "dft", "known_error": "In our tests on 74 crystals, 83 quadrupole couplings of various elements lay typically 10% from the measured ones, and within 25% four times in five, though small ones can be far off."}, "notes": ["The gradients are for atoms at rest. Vzz is the tensor's principal value of largest size. A coupling is the size of eQVzz/h, for the isotope's tabulated quadrupole moment Q (Stone, IAEA, INDC(NDS)-0833, 2021). A site's number counts its element's sites in the structure's order.", "Spin–orbit coupling is left out, which can move the gradients at and beside In and Te. In our tests it moved some heavy elements' by next to nothing, and Bi's in Bi₂Se₃ by over half."], "caution": "Some of these results are doubtful; see the notes after them.", "structure": {"cell": {"a": 18.87, "b": 4.21, "c": 8.745, "beta": 105.09}, "sites": [["Y", "4i", 0.1675, 0, 0.1057], ["Y", "4i", 0.1748, 0, 0.5647], ["Y", "4i", 0.4914, 0, 0.7454], ["In", "2a", 0, 0, 0], ["Si", "4i", 0.3331, 0, 0.6667], ["Te", "2c", 0, 0, 0.5], ["Te", "4i", 0.3352, 0, 0.1691]], "relaxed_in": "r²SCAN+rVV10", "starting_structure": "a calculated one from the Alexandria database"}, "values": {"sites": {"Y1": {"Vzz_1e21_V_per_m2": 0.49, "asymmetry": 0.22}, "Y2": {"Vzz_1e21_V_per_m2": 0.91, "asymmetry": 0.32}, "Y3": {"Vzz_1e21_V_per_m2": -0.74, "asymmetry": 0.72}, "In": {"Vzz_1e21_V_per_m2": 12.3, "asymmetry": 0.91, "Vzz_axis": "along b", "isotope": "115In", "quadrupole_coupling_size_MHz": 230, "highest_NQR_line_MHz": 35.6}, "Si": {"Vzz_1e21_V_per_m2": 0.45, "asymmetry": 0.16}, "Te1": {"Vzz_1e21_V_per_m2": 2.63, "asymmetry": 0.25}, "Te2": {"Vzz_1e21_V_per_m2": 1.67, "asymmetry": 0.63}}}, "ground_state": {"method": "r²SCAN+rVV10", "program": "dft", "energy_above_hull_meV_per_atom": 85, "magnetic_order": "none"}, "notes_on_the_results": {"notes": ["At In, a coarser mesh of k-points changes the gradient by 8%.", "By Löwdin's projections, In's p orbital along the axis of Vzz holds 0.77 electrons, and the two across it 0.91 each on average. These counts move charge from anions to cations, so they compare only between sites with like neighbours, and to about 0.03 electron. In our tests an imbalance of under 0.2 electron followed the gradient poorly.", "At Y1, Y2, Y3, Si, Te1 and Te2, a coarser mesh of k-points may change the gradient by up to a quarter, or by 0.04 × 10²¹ V/m² where it is small.", "Where the asymmetry is near 1, Vzz's sign and axis say little."]}, "run_times": {"this_property": ["r²SCAN+rVV10 single point with electric field gradients, 2 runs (12 atoms): 20 s (288 k-points) and 43 s (600 k-points) on 16 vCPUs (Intel Xeon).", "r²SCAN+rVV10 single point (12 atoms, 288 k-points): 28 s on 16 vCPUs (Intel Xeon).", "Together these used 24 vCPU-minutes."]}}